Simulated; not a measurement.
{"formula": "Cd4ZnO5", "space_group": "I4", "property": "Pockels effect", "method": {"name": "r²SCAN perturbation theory for χ⁽²⁾, the Raman tensors, the Born charges and the vibrations at Γ, in a clamped cell at 0 K and at low optical frequency", "program": "The DFT code, with our own scripts for combining those by Veithen, Gonze and Ghosez's formula", "known_error": "The error of these figures isn't known, since our tests against measurement counted no such run."}, "notes": ["r²SCAN can make the gap of an oxide of Zn far too narrow and the electrons' response too large, as in our tests it made ZnO's d₃₃ three times what Zu et al. (arXiv:2304.14532) measured.", "The remaining notes are on the crystal's structure and ground state.", "The gap of an oxide of Zn, Cd, In or tetravalent Sn in r²SCAN is often half the real one."], "caution": "Some of these results are doubtful; see the notes after them.", "values": {"largest_r_pm_per_V": null, "largest_n3r_pm_per_V": null, "largest_n3r_over_the_permittivity_along_the_field_pm_per_V": null}, "structure": {"cell": {"a": 7.285, "c": 4.677}, "sites": [["Cd", "8c", 0.0985, 0.2977, 0], ["Zn", "2a", 0, 0, 0.4823], ["O", "2a", 0, 0, 0.0239], ["O", "8c", 0.0885, 0.2823, 0.5037]], "relaxed_in": "r²SCAN", "starting_structure": "a calculated one from the Alexandria database"}, "ground_state": {"method": "r²SCAN", "program": "dft", "energy_above_hull_meV_per_atom": 51, "magnetic_order": "none"}, "notes_on_the_results": {"notes": ["This run failed a check, so its figures are only in these notes, as calculated, and aren't given as values. In r²SCAN the gap is only 0.21 eV, under our limit of 0.3 eV, below which a response of third order may be far off.", "The electrons' response keeps r²SCAN's own gap, which is about 0.3 eV on its k-mesh, though a mesh can miss the band edges. The cell is clamped, as above its acoustic resonances, so the part that a piezoelectric strain adds is left out.", "r in pm/V, with its electrons' and its ions' parts in brackets, and x, y and z along a, b and c: r₃₃ = −1.15 (−1.08, −0.06), r₁₃ = +0.31 (+0.02, +0.29), r₅₁ = +0.14 (+0.02, +0.12), r₄₁ = −0.01 (0.00, −0.01), and symmetry gives the rest.", "The largest coefficient for any polarisation of the light and direction of the field is 1.15 pm/V, for light polarised along c and a field along c. The clamped permittivity along that field is 25.8.", "Of that coefficient, taken as positive, the electrons give +1.08 pm/V and the ions +0.06. The ions' largest parts come from the vibrations at 200 cm⁻¹ (−0.48 pm/V, with its kinetic energy 80% on O and 16% on Cd) and 123 cm⁻¹ (+0.39 pm/V, with 81% on Zn).", "The electrons' refractive index n at low frequency is 2.387 for light polarised across c and 2.381 along it. A field E changes the refractive index n by −n³rE/2.", "The product n³r reaches 15.5 pm/V, for about the same light and field as r.", "The ratio of n³r to the clamped permittivity along the field reaches 0.60 pm/V, for about the same light and field as r."]}, "run_times": {"this_property": ["r²SCAN DFPT Raman tensors and χ⁽²⁾ with their ground state (10 atoms, 5×5×5 k-mesh, 9×9×9 k-mesh for the density and further k-points of its own for the field's response): 8.5 min on 16 vCPUs (Intel Xeon).", "r²SCAN DFPT Γ-point phonons, permittivity and Born charges with their ground state (10 atoms, 180 k-points, 640-point k-mesh for the density and further k-points of its own for the field's response): 1.9 min on 16 vCPUs (Intel Xeon).", "Together these used 2.8 vCPU-hours."]}}